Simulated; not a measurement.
{"subject": "2H-MoSe₂ with V on 2% of the Mo sites (3.2×10²⁰ cm⁻³)", "series": ["Dopants on 2% of the Mo sites of 2H-MoSe₂ (3.2×10²⁰ cm⁻³)", "V on Mo in 2H-MoSe₂"], "host": {"name": "2H-MoSe₂", "space_group": "P6_3/mmc", "conventional_vectors_ang": {"a": [3.305, 0.0, 0.0], "b": [-1.653, 2.863, 0.0], "c": [0.0, 0.0, 13.093]}, "about": "Its lattice was relaxed beforehand in our DFT code, with r²SCAN+rVV10. It's the bulk layered crystal, and not a monolayer. Where the cell has several layers, only one holds a dopant.", "conduction_edge_at": "0.54 of the way from Γ to K", "valence_edge_at": "Γ"}, "cell": {"about": "One neutral dopant in a periodic cell with the undoped lattice, so the dopants form an ordered array, all of them substitutional, with no pairs, clusters or compensating defects. It doesn't show whether so much can be dissolved, or how much of it would be active in a real sample. In particular, one neutral dopant can't form a negative DX centre by taking another's electron.", "formula": "Mo49Se100V", "nearest_dopants_apart_ang": 13.1, "vectors_ang": [[0.0, 0.0, -13.093], [8.263, -14.313, 0.0], [-16.527, 0.0, 0.0]]}, "structure": {"method": "r²SCAN+rVV10 in VASP 6.6.1 (our patched build), on a k-mesh of 3×3×3, through Γ, with our own optimiser. PBEsol first relaxed 6 starts with no symmetry in a cell of 72 atoms: the dopant on its site, with its neighbours moved out or in, with a bond broken in either of two ways, and shaken. r²SCAN+rVV10 then relaxed the lowest few there, each with the symmetry that it nearly had, and the best once more with no symmetry and a bond stretched. The lowest, and up to three others that might be lower at this concentration, were then relaxed in this cell. A form with less symmetry is taken only if it's lower by about 0.03 eV. In r²SCAN+rVV10, a dopant whose valence differs from the replaced atom's began with a moment, and unless one is given lost it, or was lower without it. A hybrid's own relaxation, which wasn't run, might trap a carrier that this leaves free.", "site": "Mo site, beside 6 Se", "point_group": "-6m2", "keeps_the_site's_symmetry": true, "dopant's_move_ang": 0.0, "bonds_ang": ["Se 2.478", "Se 2.478", "Se 2.478", "Se 2.478", "Se 2.478", "Se 2.478"], "the_replaced_atom's_bonds_ang": ["Se 2.530", "Se 2.530", "Se 2.530", "Se 2.530", "Se 2.530", "Se 2.530"], "atoms_near_the_dopant_ang": ["V 0.000 0.000 0.000", "Se 1.621 -0.936 1.624", "Se 1.621 -0.936 -1.624", "Se -1.621 -0.936 1.624", "Se -1.621 -0.936 -1.624", "Se 0.000 1.872 1.624", "Se 0.000 1.872 -1.624", "Mo -3.316 0.001 0.000", "Mo 3.316 0.001 0.000", "Mo 1.657 -2.873 0.000", "Mo -1.657 -2.873 0.000", "Mo -1.659 2.871 0.000", "Mo 1.659 2.871 0.000", "Se 0.000 -3.815 1.659", "Se 0.000 -3.815 -1.659", "Se -3.304 1.907 1.659", "Se -3.304 1.907 -1.659", "Se 3.304 1.907 1.659", "Se 3.304 1.907 -1.659"]}, "lattice_strain": {"method": "r²SCAN+rVV10 in VASP 6.6.1 (our patched build): the doped cell's stress, less the undoped cell's and corrected for the plane waves' cutoff and the forces left on its atoms, over the host's stiffness. This is the strain that would free the cell, to first order, averaged over the dopant's orientations. It includes the free carriers' own effect. The bands below are at the undoped lattice, and the gap's further change is the undoped host's under this strain, in r²SCAN+rVV10.", "known_error": "Against measured lattices, for 17 dopants in Si, Ge, diamond, GaAs, GaSb and two oxides, the median error in the strain over the dopants' density was 0.25 Å³, or 9%, with every sign right, which passed our check. In those oxides, Nb's in SrTiO₃ was 1% too large, and Sn's in In₂O₃ 37% too small. It has no layered host.", "mean_linear_strain_percent": -0.087, "by_axis_percent": {"across c": 0.083, "along c": -0.429}, "linear_strain_over_the_dopants'_density_ang3": -2.71, "gap's_further_change_eV": -0.023}, "bands": {"method": "Each method is a self-consistent run in VASP 6.6.1 (our patched build) on the structure above, with a Gaussian smearing of 0.08 eV and no spin–orbit coupling. Our own script unfolds its orbitals by projecting them on the host's Bloch states. A doped cell's band edge is where most of the weight of the host's edge state has gone, so the dopant's own states may lie in the gap beyond it. Where the dopant splits degenerate states, an edge or valley is the mean of those that fold onto one k-point of the cell. Changes are from the same cell with no dopant, and an edge's own shift is against the mean potential at the cores of the host's atoms beyond the dopant's neighbours. A share on an atom is that of the weight within all the atoms' spheres. Carriers count as free where over half of their orbital (or 35%, if that gives a whole number of them) lies on the host's few states nearest the edge, or nearly all on its nearest dozen, and the edge itself holds some. Two filled orbitals that share one such state evenly count as one. The plane waves reach 330 eV, with the PAW files Mo_sv, Se_GW and V_sv. The undoped host's Fermi surface for that many carriers comes from fine k-meshes of its primitive cell, in the same method, at 0 K, and gives the rigid bands' values. The unfolded band's shift and slope at one pair of k-points then give the values with the dopant, and those with the same carriers in a uniform background in its place. Those points lie away from the array's Bragg planes, on HSE06's surface for the nearest of 0.5, 1, 2 or 3 carriers in the cell. An ordered array also slows an orbital just by mixing in the host's states that it folds nearby, as a random alloy wouldn't. So the slope is divided by that which the same mixture of up to 14 of the nearest would have in the rigid bands. The Fermi level and the edges keep the array's repulsion between those states, except among nearly level ones, whose mean is taken. The optical mass is ne²/ε₀ωp², with ωp unscreened, so a measured plasma edge lies lower by about √ε∞. It has no enhancement by phonons. None of these functionals has the carriers' dynamical screening, which narrows a real doped crystal's gap, and only the hybrid has part of their exchange. The array folds host states near the valence edge onto each other, and the dopant's self-consistent potential mixes them. The scattering potential is the root-mean-square matrix element between those that first become nearly level, about 0.25 eV from the edge and 0.44 Å⁻¹ apart, times the cell's volume. Where a second band is nearly level at the same wavevector, the mean includes the element with it too, which may be zero by symmetry. In the Born approximation the rate of scattering between them goes as its square. It isn't a mobility, and says nothing of scattering between other states. It's left out where the dopant mixes them strongly with further levels.", "known_error": "The masses missed our check against measured plasma energies: for 10 pairs of host and dopant, HSE06's median error was 32%, and the meta-GGAs' 19 to 34%. In HSE06, Mo in In₂O₃ got no mass, and counts as a miss. P in Ge was within 1%, Sn in In₂O₃ about 10% too light, C in GaAs 45% too heavy, and Nb in SrTiO₃ 65% too light. Two labs' masses for Al in ZnO themselves differ by a factor of 1.8. The rise of the absorption edge, or of the Fermi level over the valence edge, missed our check: for 10 donors in oxides and GaN, HSE06's was always above the measured one, by a median of 0.24 eV, or 82%, and the meta-GGAs' by 0.23 to 0.29 eV. It had the right order in 39 of the 41 pairs of one lab's samples that differ by over 0.05 eV. The gap's narrowing by carriers missed our check: for Si in β-Ga₂O₃ and Zn in GaAs, HSE06 gave only about 12% of that inferred from measurements, and the meta-GGAs about 5%. In our tests on F in ZnO and Al in Si, a cutoff of 620 eV with finer grids moved the meta-GGAs' change of gap, Fermi level and mass by at most 1%. For Al in 54 atoms of Si, a finer k-mesh moved HSE06's by 3%, 1% and under 1%. The array's shape matters. For 147 dopants in two shapes of cell, scaled to one concentration, r²SCAN's change of gap differed by a median of 0.012 eV (28% of it), and for one in ten by over 0.04 eV, or more than its own size. Between two shapes of cell, for 120 donors and acceptors in r²SCAN, the dopant's effect on the Fermi level differed by a median of 0.006 eV (2% of its depth), and for one in ten by over 0.04 eV (9%). Its effect on the mass differed by under 4% of the mass for nine in ten. ", "r²SCAN, a meta-GGA": {"k_mesh": "3×3×3, through Γ", "spin": "It was run without spin.", "outcome": "Each dopant gives 1 free hole to the host's valence band, or 3.2×10²⁰ cm⁻³.", "undoped_gap_eV": 0.998, "gap_change_eV": -0.026, "conduction_edge": {"shift_eV": 0.02, "weight_kept_percent": 99, "on_the_dopant_percent": 0.7}, "valence_edge": {"shift_eV": 0.046, "weight_kept_percent": 96, "on_the_dopant_percent": 4.3}, "next_valleys": [{"band": "conduction", "at": "0.25 of the way from K to H", "from_the_edge_when_undoped_eV": 0.179, "change_eV": -0.011}, {"band": "valence", "at": "K", "from_the_edge_when_undoped_eV": 0.323, "change_eV": -0.041}], "free_holes": {"with_the_dopant": {"fermi_level_below_the_valence_edge_eV": 0.154, "fermi_level_below_the_conduction_edge_eV": 1.126, "optical_mass_in_electron_masses": 0.994, "unscreened_plasma_energy_eV": 0.669}, "undoped_in_a_uniform_background": {"gap_change_eV": 0.004, "fermi_level_below_the_valence_edge_eV": 0.179, "optical_mass_in_electron_masses": 0.949, "unscreened_plasma_energy_eV": 0.685}, "undoped_with_rigid_bands": {"fermi_level_below_the_valence_edge_eV": 0.18, "optical_mass_in_electron_masses": 0.946, "optical_mass_by_axis": {"across c": 0.864, "along c": 1.17}, "unscreened_plasma_energy_eV": 0.686, "states_at_the_fermi_level_per_eV_cm3": 2.7e+21}, "rigid_bands'_change_with_spin_orbit_coupling": {"fermi_level's_depth_eV": 0.001, "optical_mass_percent": -1}}, "band_at_the_fermi_surface": {"slope_over_the_undoped_band's": 0.95, "with_only_the_seven_nearest_put_down_to_the_array": 0.92, "with_the_array's_own_slowing": 0.73, "weight_kept_percent": 78, "on_the_dopant_percent": 8.4, "mostly_in_its_shell": "d", "on_the_replaced_atom_when_undoped_percent": 1.4}, "scattering_potential_for_holes_eV_ang3": 130.0}, "TASK, a meta-GGA made for band gaps": {"k_mesh": "3×3×3, through Γ", "spin": "It was run without spin.", "outcome": "Each dopant gives 1 free hole to the host's valence band, or 3.2×10²⁰ cm⁻³.", "undoped_gap_eV": 1.223, "gap_change_eV": -0.035, "conduction_edge": {"shift_eV": 0.018, "weight_kept_percent": 99, "on_the_dopant_percent": 0.8}, "valence_edge": {"shift_eV": 0.053, "weight_kept_percent": 95, "on_the_dopant_percent": 4.7}, "next_valleys": [{"band": "conduction", "at": "0.25 of the way from K to H", "from_the_edge_when_undoped_eV": 0.032, "change_eV": -0.008}, {"band": "valence", "at": "K", "from_the_edge_when_undoped_eV": 0.33, "change_eV": -0.044}], "free_holes": {"with_the_dopant": {"fermi_level_below_the_valence_edge_eV": 0.158, "fermi_level_below_the_conduction_edge_eV": 1.346, "optical_mass_in_electron_masses": 0.949, "unscreened_plasma_energy_eV": 0.685}, "undoped_in_a_uniform_background": {"gap_change_eV": 0.003, "fermi_level_below_the_valence_edge_eV": 0.19, "optical_mass_in_electron_masses": 0.9, "unscreened_plasma_energy_eV": 0.703}, "undoped_with_rigid_bands": {"fermi_level_below_the_valence_edge_eV": 0.19, "optical_mass_in_electron_masses": 0.898, "optical_mass_by_axis": {"across c": 0.827, "along c": 1.08}, "unscreened_plasma_energy_eV": 0.704, "states_at_the_fermi_level_per_eV_cm3": 2.6e+21}}, "band_at_the_fermi_surface": {"slope_over_the_undoped_band's": 0.95, "with_only_the_seven_nearest_put_down_to_the_array": 0.9, "with_the_array's_own_slowing": 0.68, "weight_kept_percent": 73, "on_the_dopant_percent": 9.6, "mostly_in_its_shell": "d", "on_the_replaced_atom_when_undoped_percent": 1.4}, "scattering_potential_for_holes_eV_ang3": 150.0}, "LAK, a meta-GGA made for gaps and bonding": {"k_mesh": "3×3×3, through Γ", "spin": "It was run without spin.", "outcome": "Each dopant gives 1 free hole to the host's valence band, or 3.2×10²⁰ cm⁻³.", "undoped_gap_eV": 1.063, "gap_change_eV": -0.03, "conduction_edge": {"shift_eV": 0.02, "weight_kept_percent": 99, "on_the_dopant_percent": 0.7}, "valence_edge": {"shift_eV": 0.05, "weight_kept_percent": 95, "on_the_dopant_percent": 4.3}, "next_valleys": [{"band": "conduction", "at": "0.25 of the way from K to H", "from_the_edge_when_undoped_eV": 0.172, "change_eV": -0.01}, {"band": "valence", "at": "K", "from_the_edge_when_undoped_eV": 0.315, "change_eV": -0.037}], "free_holes": {"with_the_dopant": {"fermi_level_below_the_valence_edge_eV": 0.155, "fermi_level_below_the_conduction_edge_eV": 1.187, "optical_mass_in_electron_masses": 0.985, "unscreened_plasma_energy_eV": 0.672}, "undoped_in_a_uniform_background": {"gap_change_eV": 0.001, "fermi_level_below_the_valence_edge_eV": 0.182, "optical_mass_in_electron_masses": 0.937, "unscreened_plasma_energy_eV": 0.689}, "undoped_with_rigid_bands": {"fermi_level_below_the_valence_edge_eV": 0.182, "optical_mass_in_electron_masses": 0.936, "optical_mass_by_axis": {"across c": 0.87, "along c": 1.1}, "unscreened_plasma_energy_eV": 0.69, "states_at_the_fermi_level_per_eV_cm3": 2.7e+21}}, "band_at_the_fermi_surface": {"slope_over_the_undoped_band's": 0.95, "with_only_the_seven_nearest_put_down_to_the_array": 0.91, "with_the_array's_own_slowing": 0.71, "weight_kept_percent": 76, "on_the_dopant_percent": 8.7, "mostly_in_its_shell": "d", "on_the_replaced_atom_when_undoped_percent": 1.4}, "scattering_potential_for_holes_eV_ang3": 130.0}, "no_result": {"HSE06": "It wasn't run in this cell."}, "agreement": "The methods agree on the number of free carriers. At the undoped lattice the gap narrows in r²SCAN, TASK and LAK. Against the rigid bands', the optical mass changes by no more than 8% in r²SCAN, TASK and LAK."}, "run_times": ["PBEsol relaxation of a doped cell in VASP, 6 runs (72 atoms): 770 to 1,603 s each on 16 vCPUs (AMD EPYC, Intel Xeon).", "r²SCAN+rVV10 relaxation of a doped cell in VASP, 3 runs (72 to 150 atoms): 2,331 to 5,341 s each on 32 vCPUs (AMD EPYC, Intel Xeon).", "r²SCAN bands of the doped cell in VASP (150 atoms): 3,007 s on 32 vCPUs (AMD EPYC).", "r²SCAN bands of the undoped cell in VASP (150 atoms): 2,495 s on 32 vCPUs (AMD EPYC).", "r²SCAN bands of the undoped cell with carriers in a uniform background in VASP (150 atoms): 2,523 s on 32 vCPUs (Intel Xeon).", "TASK bands of the doped cell in VASP (150 atoms): 3,487 s on 32 vCPUs (AMD EPYC).", "TASK bands of the undoped cell in VASP (150 atoms): 2,337 s on 32 vCPUs (Intel Xeon).", "TASK bands of the undoped cell with carriers in a uniform background in VASP (150 atoms): 1,052 s on 32 vCPUs (AMD EPYC).", "LAK bands of the doped cell in VASP (150 atoms): 3,103 s on 32 vCPUs (Intel Xeon).", "LAK bands of the undoped cell in VASP (150 atoms): 3,964 s on 32 vCPUs (AMD EPYC).", "LAK bands of the undoped cell with carriers in a uniform background in VASP (150 atoms): 2,312 s on 32 vCPUs (Intel Xeon).", "r²SCAN+rVV10 stress of the doped cell in VASP (150 atoms): 2,963 s on 32 vCPUs (AMD EPYC).", "r²SCAN+rVV10 stress of the undoped cell in VASP (150 atoms): 3,152 s on 32 vCPUs (AMD EPYC)."]}